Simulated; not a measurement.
{"formula": "Ca2MgBiSb", "space_group": "Cmc2_1", "property": "lattice thermal conductivity", "of": {"temperature_K": 600}, "method": {"name": "the phonons' Boltzmann equation with three-phonon, four-phonon and isotope scattering, and wave-like tunnelling between branches, on forces from r²SCAN+rVV10", "program": "The DFT code, phono3py 4.13 and FourPhonon 1.3, with our own scripts for the force constants", "known_error": "In our tests near 300 K, some in PBEsol, crystals that were too anharmonic for this method or had imaginary modes came out at 0.3 to 4 times the measured value."}, "notes": ["Ca and Mg are ordered here on sites with like surroundings, over which a real sample may mix them at random. The conductivity is the ordered model's. Scattering by disorder is left out, so the disordered alloy's may be several times lower, above all where it mixes unlike masses.", "Wavevectors q are in the reciprocal axes of the conventional cell. After ≡ comes the shortest equivalent one.", "The vibrations are calculated without spin–orbit coupling, which can shift them with such heavy atoms.", "The remaining notes are on the crystal's structure and ground state.", "The ground state's two gaps alone don't show whether spin–orbit coupling has inverted the bands.", "Without spin–orbit coupling, the gap in r²SCAN+rVV10 of a compound of Pb, Bi or Po can be far wider than the real one, as it is in PbTe and Bi₂Te₃.", "With spin–orbit coupling a gap in r²SCAN+rVV10 is usually too narrow, unless the bands are inverted, so it needn't be nearer the real one than the gap without."], "caution": "Some of these results are doubtful; see the notes after them.", "structure": {"cell": {"a": 4.685, "b": 17.576, "c": 7.301}, "sites": [["Ca", "4a", 0, 0.0218, 0], ["Ca", "4a", 0, 0.1953, 0.3023], ["Mg", "4a", 0, 0.4012, 0.1681], ["Bi", "4a", 0, 0.1784, 0.777], ["Sb", "4a", 0, 0.4356, 0.7814]], "relaxed_in": "r²SCAN+rVV10", "starting_structure": "a calculated one from the Open Quantum Materials Database"}, "values": {"conductivity_W_per_m_K": null}, "ground_state": {"method": "r²SCAN+rVV10", "program": "dft", "energy_above_hull_meV_per_atom": 0, "magnetic_order": "none"}, "notes_on_the_results": {"notes": ["The conductivity isn't settled, since at 600 K the calculated widths of its phonons are on average 8.1% of their frequencies, and we trust this perturbation theory only up to 8%. Without four-phonon scattering, whose calculated rates are unsure once they are so high, the mean width would be 4.4%. The fitted force constants give no imaginary phonon.", "The solution itself came to 0.60 W/(m K), as a mean over directions. That and the figures below may be far off, and count as no values. In our tests, crystals that were too anharmonic mostly came out at 0.4 to 0.9 times their measured conductivities, but CuI at 4 times. The force constants were fitted to the forces in 142 randomly displaced supercells, with Born charges found by perturbation theory with r²SCAN.", "By direction, the solution came to 0.82 W/(m K) along a, 0.53 along b and 0.45 along c.", "The heat capacity is 1.36 MJ/(m³ K). In displacements as large as classical thermal motion's, the cubic forces are 26% of the harmonic ones. The strongest bonds set that figure, which says little of a loosely held atom. Over all the modes, most of which carry little heat, the phonons' widths are on average 8.1% of their frequencies, and would be 4.4% without four-phonon scattering. Four-phonon collisions make 23% of the scattering of those that carry the heat.", "Half of the heat is carried by phonons below 33 cm⁻¹, and nine tenths below 143, in a spectrum that reaches 288 and whose widest gap runs from 121 to 137. Half is carried by free paths of over 15 nm, in modes that hold 0.35% of the heat capacity. Half is carried by phonons that are faster than 2.0 km/s, and half by those that live longer than 5.7 ps. These medians follow whichever modes still carry the heat, so more scattering can raise them.", "By frequency, in steps of 25 cm⁻¹ from zero, the shares of the heat are 37, 31, 14, 4, 4, 1, 3, 2 and 2%, with 3% above 225. By branch, counted from the lowest at each wavevector, the first 6 carry 12, 22, 33, 8, 3 and 3%, and the other 24 together 19%.", "These are the 8 modes with the largest shares of the heat on this mesh of 810 wavevectors, each with its number of equivalent wavevectors, its frequency, speed and lifetime, and their joint share: branch 3 at q = (1/15, 0, 0), ×2, 20 cm⁻¹, 4.2 km/s, 36 ps, 7.0%; branch 3 at q = (1/15, 0, 1/9), ×4, 27 cm⁻¹, 3.8 km/s, 13 ps, 3.8%; branch 2 at q = (1/15, 1/3, 1/9), ×8, 21 cm⁻¹, 2.0 km/s, 19 ps, 3.4%; branch 3 at q = (0, 1/3, 0), ×2, 24 cm⁻¹, 3.6 km/s, 15 ps, 3.2%; branch 2 at q = (0, 0, 1/9), ×2, 13 cm⁻¹, 2.5 km/s, 40 ps, 3.1%; branch 2 at q = (1/15, 1/3, 0), ×4, 18 cm⁻¹, 2.1 km/s, 28 ps, 3.0%; branch 3 at q = (0, 1/3, 1/9), ×4, 27 cm⁻¹, 3.1 km/s, 12 ps, 2.9%; branch 1 at q = (1/15, 0, 0), ×2, 12 cm⁻¹, 2.5 km/s, 41 ps, 2.8%. The modes nearest Γ also stand for the longer waves that the mesh misses, so their shares, and those of the lowest frequencies, depend on the mesh. The four-phonon rates are sampled at random, so the lifetime and share of a mode that is scattered mostly that way can be far off.", "It would be 35% higher without four-phonon scattering, 1% higher with one isotope of each element, and the same by relaxation times, which treat every collision as resisting the flow. Tunnelling between modes gives 23% of it, or 0.14 W/(m K), which is left out of the shares of the heat above. Our own correction for the longest sound waves, which phono3py's mesh samples poorly, gives 12% of the conductivity. In grains of 100 nm, whose walls scatter every phonon, it is 0.50 W/(m K), or 83% as much. That includes 0.14 W/(m K) of tunnelling, which was calculated again with the walls' scattering added to the modes' widths. Of the heat in those grains, tunnelling aside, half is carried below 39 cm⁻¹ and nine tenths below 168, and the lowest three branches carry 59%. With tunnelling, the conductivity within such a grain is 0.66 W/(m K) along a, 0.44 along b and 0.39 along c. Tunnelling isn't calculated again for the mean values without four-phonon scattering and with one isotope of each element, but is held at 0.14 W/(m K).", "By the fitted force constants, the lowest optical mode at Γ is 48 cm⁻¹, moving the atoms mostly along c, with 95% of its kinetic energy on Bi; and the lowest mode of the waves that double the cell, at the zone-boundary point q = (1, 0, 0) ≡ (0, 1, 0), is 27 cm⁻¹, moving the atoms mostly along c, with 54% of its kinetic energy on Bi, 29% on Sb and 12% on Ca. Under 40 cm⁻¹ the fit can be off by tens of cm⁻¹, and can hide a weak instability. A mode can be low because its atoms are heavy, so these shares needn't show which atom is held most loosely.", "At 600 K its phonons are strongly damped. Heat then also shifts their frequencies, which is left out, and can change the value by a third or more.", "A separate calculation of its harmonic spectrum, by frozen waves, found no imaginary mode at its own wavevectors."]}, "run_times": {"this_property": ["Drawing of randomly displaced supercells: 1 s on 4 vCPUs (Intel Xeon).", "r²SCAN+rVV10 single point, 146 runs: from 8 s (40 atoms, 4 k-points) to 72 s (50 atoms, 2×2×2 k-mesh) on 16 vCPUs, summing to 38 min.", "r²SCAN DFPT permittivity and Born charges with their ground state (10 atoms, 120 k-points, 360-point k-mesh for the density and further k-points of its own for the field's response): 82 s on 16 vCPUs (AMD EPYC).", "phono3py and FourPhonon, phonon Boltzmann transport with three-phonon scattering and randomly sampled four-phonon processes, after a fit of force constants to given forces (10 atoms, 810 three-phonon q-points): 3.1 min on 16 vCPUs (AMD EPYC).", "Together these used 11 vCPU-hours."]}}